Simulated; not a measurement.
{"property": "formation energy and charge levels of a defect in a 2D semiconductor or insulator", "host": "monolayer h-BN (honeycomb)", "formula": "BN", "defect": "Re on a site of B", "symbol": "Re_B", "series": ["Atoms on a site of B, in monolayer h-BN, with what is put in changing", "Monolayers with Re on the site of a cation, with the host changing"], "method": "Plane-wave PAW DFT in our DFT code, on a free-standing monolayer that repeats only in its plane, with no symmetry and no vibrations. r²SCAN+rVV10 made 80 rough relaxations in a cell of 50 sites at one k-point, from different sites, remade bonds, random moves and net spins, and from the lowest neutral shapes among 120 relaxations in the learned potential PET-MAD and in another. r²SCAN+rVV10 relaxed the lowest few at each charge in the main cell of 162 sites at Γ, and HSE06, which has no dispersion here, relaxed the lowest few of those, and each charge's shape at the next. r²SCAN+rVV10 also tried HSE06's lowest. rev-vdW-DF2 relaxed only r²SCAN+rVV10's lowest, or failing that HSE06's. Each of these three functionals has its own lattice, which is held. Forces were brought under 0.025 eV/Å. The charges from −2 to +2 were tried. The screened hybrid is a single point on HSE06's structure. It is r²SCAN with a share of exact exchange that follows the sheet's calculated screening, from 18% at short range to 100% at long range. Spin–orbit coupling is only in the values that name it, which are single points with any moment along the normal. Each listed charge's lowest state in the main cell was tested by our DFT code's search for lower electronic states. A charged cell is corrected to a lone defect by our own form of the dielectric-slab correction (after Komsa and others, Phys. Rev. X 4, 031044), with r²SCAN+rVV10's static polarisabilities and the far atoms' potentials.", "lab_check_and_known_error": "This kind missed its lab check for levels, sites and ionisation energies, and passed it for the type of doping. The levels were measured by tunnelling in Mo and W dichalcogenides on substrates, while these sheets are free, and are themselves uncertain by 0.1 to 0.35 eV. With spin–orbit shifts added, HSE06's one-electron levels missed 21 measured depths by 0.30 eV on average (14% of the gap, against a mark of 10%), mostly by being shallower, and ordered 87% of clearly different pairs rightly. Its charge transition levels missed 12 by 0.29 eV (15%), the screened hybrid's by 0.27 (14%), and both ordered only 55% rightly. HSE06 had the measured type of doping in 24 of 26 cases, and the site, shape or spin in 10 of 14, some of them measured on thicker crystals, and two hosts' ionisation energies missed by 3% on average. Before doubtful measurements were set aside those were 25 of 29, 10 of 15 and, for three hosts, 6%. No formation energy was checked against a measurement. In r²SCAN+rVV10, and mostly in Mo and W dichalcogenides, a cell about twice as large moved formation energies and levels by 0.02 eV on average (under 1% of the mean energy or gap), though a shallow carrier's can move by 0.2. In that functional VASP repeated 49 formation energies to 0.02 eV on average (0.7% of their mean size), and 99 levels to under 0.01 eV (0.3% of the gap). In 59 cases from across this kind, a search with three times the starts found an HSE06 state that was over 0.1 eV lower (4% of a typical gap) at 10 of 195 charges, by up to 0.85 eV, though at none in a Mo or W dichalcogenide.", "definitions": "A defect counts as named while its guests stay near their sites and no other atom leaves its own by most of a bond. Other defects of the same atoms, such as swaps, weren't searched in full. Charge transition levels are thermodynamic, between the lowest shapes and spins found at each charge, and include the weakly screened energy of charging a sheet in vacuum. Of the band gaps, only the screened hybrid's and G₀W₀'s have that energy too, so a level just beyond another method's edge (a negative depth) can be inside a free sheet's gap. The screened hybrid's depths can be a few tenths of an eV too large, as its gap is mostly wider than G₀W₀'s and lacks spin–orbit coupling. A substrate or a dielectric would narrow the gap, and make donors and acceptors shallower. A carrier spreads over the cell if its mean weight on the outer half of the atoms is over 60% of that on all. A charge that is only such a carrier isn't counted, and a method that doesn't hold a charge has no value for its levels. A defect that is positive at mid-gap acts as a donor, and one that is negative as an acceptor, while a neutral one may still be a deep trap. There two charges are given where a level lies within 0.1 eV, and a neutral defect's spread carrier counts as given up. The screening length is 2π times the in-plane polarisability. One-electron levels are Kohn–Sham eigenvalues above that method's valence band, aligned by the far atoms with no charge correction. They're among the ten bands on either side of the last filled one, less those that spread over the cell. Without spin or spin–orbit coupling each holds two electrons. HSE06's solid reservoirs have r²SCAN+rVV10's cells, which are scaled to its own minimum unless they hold layers, chains or molecules. In a limit that is rich in one of the host's elements, the monolayer sets the other's, and no further compound is considered. A method in which the monolayer is unstable against its elements has no such limits. Heights count from the bent sheet, and nearest atoms are in Å from the defect's middle, with z along the normal. Moments are Hirshfeld's. A small v is a vacancy.", "notes": ["The bottom of this sheet's conduction band is a weakly bound state near the vacuum level, so depths from it are less sure.", "HSE06 suits metals poorly, so its formation energies that rest on metallic Re are less sure, though the levels don't rest on that. In HSE06, r²SCAN+rVV10 and rev-vdW-DF2 that metal has a cohesion of about 6.8, 8.0 and 8.1 eV an atom.", "Re_B(+1) bends or strains the whole cell, so its energy depends on the cell's size.", "Re_B(-1) has another spin within 0.05 eV in HSE06, so its spin is undecided.", "Re_B(-1) bends or strains the whole cell, so its energy depends on the cell's size.", "At the charge +2, HSE06 didn't hold a further hole at the defect.", "At the charge -2, HSE06 didn't hold a further electron at the defect."], "host_values": {"lattice_constants_Å": {"HSE06": [2.495], "r²SCAN+rVV10": [2.499], "rev-vdW-DF2": [2.509]}, "bonds_in_HSE06_Å": {"B–N": [1.44]}, "band_gap_eV": {"HSE06": 5.67, "screened hybrid": 7.72, "r²SCAN+rVV10": 5.21, "rev-vdW-DF2": 4.36, "r²SCAN+rVV10 with spin–orbit coupling": 5.21, "G₀W₀ from r²SCAN, on HSE06's structure": 7.34}, "valence_band_from_the_vacuum_eV": {"HSE06": -6.57, "screened hybrid": -7.85, "r²SCAN+rVV10": -6.04, "rev-vdW-DF2": -5.97, "r²SCAN+rVV10 with spin–orbit coupling": -6.04}, "static_screening_length_in_r²SCAN+rVV10_Å": 8.6, "formation_energy_eV_per_formula_unit": {"HSE06": -2.67, "r²SCAN+rVV10": -2.69, "rev-vdW-DF2": -2.55}}, "formation_energy_when_neutral_eV": {"caution": "Some of these results are doubtful; see the notes after them.", "from hcp Re and α-B": {"HSE06": 8.67, "r²SCAN+rVV10": 8.9, "rev-vdW-DF2": 8.9}, "on the two limits": "They are lower bounds, since a guest's own compounds with the host's elements may form first, which can raise them by several eV.", "B-rich, with Re from hcp Re": {"HSE06": 8.67, "r²SCAN+rVV10": 8.9, "rev-vdW-DF2": 8.9}, "N-rich, with Re from hcp Re": {"HSE06": 6.0, "r²SCAN+rVV10": 6.21, "rev-vdW-DF2": 6.35}, "notes_on_the_results": {"caution": ["The defect bends or strains the whole cell, so its energies depend on the cell's size, and a substrate would change them."]}}, "charge_with_the_Fermi_level_at_mid_gap": {"HSE06": "0", "screened hybrid": "0", "r²SCAN+rVV10": "0", "rev-vdW-DF2": "0"}, "charges_stable_within_the_gap": {"HSE06": [1, 0, -1], "screened hybrid": [1, 0, -1]}, "charge_transition_levels": [{"transition": "(+1/0)", "from_the_vacuum_eV": {"HSE06": -4.74, "screened hybrid": -4.81, "r²SCAN+rVV10": -4.63, "rev-vdW-DF2": -4.84, "r²SCAN+rVV10 with spin–orbit coupling": -4.65}, "above_the_valence_band_eV": {"HSE06": 1.83, "screened hybrid": 3.03, "r²SCAN+rVV10": 1.41, "rev-vdW-DF2": 1.13, "r²SCAN+rVV10 with spin–orbit coupling": 1.39}, "below_the_conduction_band_eV": {"HSE06": 3.84, "screened hybrid": 4.69, "r²SCAN+rVV10": 3.79, "rev-vdW-DF2": 3.23, "r²SCAN+rVV10 with spin–orbit coupling": 3.82}}, {"transition": "(0/-1)", "from_the_vacuum_eV": {"HSE06": -1.49, "screened hybrid": -1.45, "r²SCAN+rVV10": -1.47, "rev-vdW-DF2": -1.92, "r²SCAN+rVV10 with spin–orbit coupling": -1.5}, "above_the_valence_band_eV": {"HSE06": 5.08, "screened hybrid": 6.4, "r²SCAN+rVV10": 4.57, "rev-vdW-DF2": 4.06, "r²SCAN+rVV10 with spin–orbit coupling": 4.54}, "below_the_conduction_band_eV": {"HSE06": 0.59, "screened hybrid": 1.32, "r²SCAN+rVV10": 0.64, "rev-vdW-DF2": 0.31, "r²SCAN+rVV10 with spin–orbit coupling": 0.66}}], "agreement_of_the_methods": "HSE06, r²SCAN+rVV10 and rev-vdW-DF2 agree on the sign of the formation energy from the elements, and span 0.23 eV, or 3% of the largest. HSE06, screened hybrid, r²SCAN+rVV10 and rev-vdW-DF2 agree on its charge at mid-gap. From the vacuum, the 4 functionals' (+1/0) levels span 0.21 eV, or 4% of HSE06's gap. From the vacuum, the 4 functionals' (0/-1) levels span 0.47 eV, or 8% of HSE06's gap.", "states": [{"charge": 1, "method": "HSE06", "net_spin_μB": 3, "structure": "One Re lies 1.13 Å along the normal from a site of B, with 3 N at 1.86 Å. The sheet bends by 0.9 Å across the cell.", "largest_moments_μB": ["Re 2.33", "N 0.12", "N 0.12", "N 0.12"], "Bader_charges_e": ["Re +1.70"], "one_electron_levels_in_the_gap_eV": {"HSE06": ["3.30 (×2): up, empty, 56% on Re, 34% on N, 10% on B", "3.65: up, empty, 57% on Re, 29% on N, 14% on B", "5.45: up, empty, 75% on B, 24% on N", "5.66 (×2): up, empty, 71% on B, 28% on N", "2.55: down, empty, 76% on Re, 18% on N, 5% on B", "2.64 (×2): down, empty, 63% on Re, 24% on N, 14% on B", "4.05 (×2): down, empty, 56% on Re, 32% on N, 12% on B", "4.56: down, empty, 47% on Re, 32% on N, 21% on B", "5.52: down, empty, 76% on B, 24% on N"], "r²SCAN+rVV10 with spin–orbit coupling": ["1.62: empty", "1.78: empty", "1.91: empty", "2.50: empty", "2.74: empty", "2.91: empty", "3.17: empty", "3.40: empty", "3.95: empty", "4.68: empty", "4.77: empty", "4.90 (×2): empty", "5.00 (×2): empty", "5.12 (×2): empty"]}, "charge_correction_eV": 0.93, "nearest_atoms": ["Re 0.00 0.00 1.97", "N 0.00 1.64 1.10", "N 1.42 -0.82 1.09", "N -1.42 -0.82 1.08", "B -2.58 0.00 0.72", "B -1.29 -2.23 0.72", "B 1.30 -2.23 0.73", "B -1.29 2.24 0.74", "B 2.58 0.00 0.75", "B 1.29 2.24 0.75", "N -2.50 1.45 0.68", "N 0.00 -2.89 0.68", "N 2.51 1.45 0.70"]}, {"charge": 0, "method": "HSE06", "net_spin_μB": 2, "structure": "One Re lies 1.13 Å along the normal from a site of B, with 3 N at 1.89 Å. The sheet bends by 1.0 Å across the cell.", "largest_moments_μB": ["Re 1.56", "N 0.06", "N 0.06", "N 0.06"], "Bader_charges_e": ["Re +1.33"], "one_electron_levels_in_the_gap_eV": {"HSE06": ["1.33 (×2): up, filled, 55% on Re, 32% on N, 13% on B", "2.08: up, filled, 73% on Re, 21% on N, 6% on B", "5.12 (×2): up, empty, 52% on Re, 32% on N, 17% on B", "5.38: up, empty, 40% on Re, 34% on N, 26% on B", "2.61: down, filled, 78% on Re, 17% on N, 5% on B", "4.55 (×2): down, empty, 63% on Re, 20% on N, 17% on B", "5.50 (×2): down, empty, 46% on Re, 32% on N, 22% on B", "5.58: down, empty, 41% on N, 38% on B, 21% on Re"], "r²SCAN+rVV10 with spin–orbit coupling": ["1.41: filled", "1.57: filled", "2.10: filled", "2.56: filled", "3.47: empty", "3.74: empty", "4.23: empty", "4.48: empty", "4.57: empty", "4.77: empty", "4.87: empty", "5.06: empty"]}, "nearest_atoms": ["Re 0.00 0.00 -2.02", "N 0.00 1.69 -1.18", "N 1.46 -0.85 -1.17", "N -1.46 -0.85 -1.18", "B 1.30 -2.22 -0.77", "B 2.57 -0.02 -0.78", "B -2.57 -0.02 -0.78", "B -1.31 -2.22 -0.78", "B -1.27 2.24 -0.78", "B 1.27 2.24 -0.78", "N 2.50 1.44 -0.71", "N -2.50 1.44 -0.71", "N 0.00 -2.89 -0.71"]}, {"charge": -1, "method": "HSE06", "net_spin_μB": 1, "structure": "One Re lies 1.29 Å along the normal from a site of B, with 3 N at 1.94 Å. The sheet bends by 1.0 Å across the cell.", "largest_moments_μB": ["Re 0.82"], "Bader_charges_e": ["Re +0.86"], "one_electron_levels_in_the_gap_eV": {"HSE06": ["0.23 (×2): up, filled, 84% on N, 12% on B", "2.97: up, filled, 66% on Re, 22% on N, 12% on B", "3.73: up, filled, 69% on Re, 19% on N, 12% on B", "3.89: up, filled, 75% on Re, 18% on N, 7% on B", "0.01: down, filled, 84% on N, 11% on B, 5% on Re", "0.25: down, filled, 85% on N, 12% on B", "0.34: down, filled, 85% on N, 13% on B", "4.19: down, filled, 69% on Re, 19% on N, 12% on B", "4.41: down, filled, 82% on Re, 13% on N, 5% on B"], "r²SCAN+rVV10 with spin–orbit coupling": ["0.01: filled", "0.23 (×2): filled", "0.29: filled", "0.36: filled", "3.16: filled", "3.70: filled", "3.83: filled", "4.07: filled", "4.21: filled", "4.95: empty"]}, "charge_correction_eV": 1.01, "nearest_atoms": ["Re 0.00 0.00 -2.22", "N 1.45 -0.84 -1.24", "N -1.45 -0.83 -1.24", "N 0.00 1.66 -1.19", "B -1.25 2.22 -0.80", "B 1.25 2.22 -0.80", "B -2.54 -0.03 -0.82", "B 2.54 -0.03 -0.82", "B -1.30 -2.19 -0.83", "B 1.30 -2.19 -0.83", "N 2.50 1.45 -0.74", "N -2.50 1.45 -0.74", "N 0.00 -2.88 -0.76"], "next_states_found": [{"higher_by_eV": {"HSE06": 0.02}, "net_spin_μB": 3, "structure": "One Re lies 1.44 Å along the normal from a site of B, with 3 N at 1.99 (×2) and 2.01 Å. The sheet bends by 0.9 Å across the cell."}, {"higher_by_eV": {"HSE06": 0.09}, "net_spin_μB": 5, "structure": "One Re lies 1.49 Å along the normal and 0.07 Å sideways from a site of B, with 3 N at 1.96 and 2.07 (×2) Å. The sheet bends by 0.9 Å across the cell."}]}], "run_times": ["r²SCAN+rVV10 single point in our DFT code (50 atoms): 9 s on 4 vCPUs (AMD EPYC).", "r²SCAN+rVV10 rough relaxations of the search, up to eight in turn, in our DFT code, 18 runs (50 atoms): 69 to 1,914 s each on 4 vCPUs (AMD EPYC, Intel Xeon).", "relaxations with a learned potential, and not DFT (50 atoms): 12 s on one shared H100.", "relaxations with the learned potential PET-MAD, and not DFT (50 atoms): 189 s on 16 vCPUs (AMD EPYC).", "r²SCAN+rVV10 single point in our DFT code, 5 runs (162 atoms): 28 to 1,093 s each on 16 vCPUs (AMD EPYC, Intel Xeon).", "r²SCAN+rVV10 relaxation in our DFT code, 9 runs (162 atoms): 158 to 1,396 s each on 16 vCPUs (AMD EPYC, Intel Xeon).", "HSE06 single point in our DFT code (162 atoms): 16 s on one H200.", "HSE06 relaxation in our DFT code, 9 runs (162 atoms): 16 to 73 s each on one H200.", "HSE06 search for a lower electronic state in our DFT code, 2 runs (162 atoms): 31 to 44 s each on one H200.", "r²SCAN+rVV10 search for a lower electronic state in our DFT code, 3 runs (162 atoms): 264 to 284 s each on 16 vCPUs (AMD EPYC, Intel Xeon).", "screened hybrid single point in our DFT code (162 atoms): 33 s on one H200.", "screened hybrid single point with a search for a lower electronic state in our DFT code, 2 runs (162 atoms): 72 to 134 s each on one H200.", "rev-vdW-DF2 single point in our DFT code (162 atoms): 27 s on 16 vCPUs (AMD EPYC).", "rev-vdW-DF2 relaxation with a search for a lower electronic state in our DFT code, 3 runs (162 atoms): 316 to 1,762 s each on 16 vCPUs (AMD EPYC, Intel Xeon).", "r²SCAN+rVV10 spin–orbit single point in our DFT code (162 atoms): 14 s on one H200.", "r²SCAN+rVV10 spin–orbit single point with a search for a lower electronic state in our DFT code, 2 runs (162 atoms): 19 to 30 s each on one H200.", "HSE06 search for a lower electronic state in our DFT code (162 atoms): 4,856 s on 16 vCPUs (AMD EPYC).", "screened hybrid single point with a search for a lower electronic state in our DFT code, in which at least one calculation stopped for want of memory (162 atoms): 2,066 s on 16 vCPUs (AMD EPYC).", "screened hybrid single point with a search for a lower electronic state in our DFT code (162 atoms): 7,673 s on 60 vCPUs (AMD EPYC).", "r²SCAN+rVV10 spin–orbit single point with a search for a lower electronic state in our DFT code (162 atoms): 1,057 s on 32 vCPUs (AMD EPYC)."]}